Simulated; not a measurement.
{"formula": "Pb3GeO5", "space_group": "P2_1", "property": "point defect", "of": {"defect": "As on Ge's site"}, "method": {"name": "r²SCAN supercell at one k-point, searched from several starting structures in PBEsol, relaxed in VASP, given its energies by single points in our DFT code, corrected for its size, and set against HSE06's band edges", "program": "VASP 6.6.1 for the supercells' structures, with our DFT code for their energies, our DFT code for the band edges and the permittivity, and pydefect 0.10.1 for the correction", "known_error": "Twenty donors' levels were 0.15 eV from measured ones on average, but the seven deeper than 0.1 eV were 0.4 off and the worst 1.4; formation energies were 0.5 eV off for Schottky and Frenkel pairs, nearly all in halides, and a like calculation of neutral oxygen vacancies was 0.8 eV off. All those tests but the oxygen vacancies' had VASP's energies for the supercells, and not our DFT code's. The cells weren't relaxed again in our DFT code, which would usually change the energies only slightly."}, "notes": ["Charges from +1 to −1 were calculated, in a supercell of 72 atoms whose images lie 11.1 Å apart. There, at one mean-value k-point, away from Γ, VASP relaxed twelve defect structures with PBEsol, and then, with r²SCAN, the best at each charge that the defect held. A relaxation stops, often at its first step in the second functional, once it is predicted to gain under 4 meV more in the first or 8 meV in the second, and that gain is counted. One that runs out of steps may have up to 50 meV left. The size correction (after Kumagai and Oba) uses a static permittivity of 12 to 28 by axis.", "Only the nearest neighbours are listed, so longer bonds may be left out. In such a compound of Pb, HSE06's gap may be too wide as well as too narrow, and the levels' depths err with it. The edges' error also passes into the formation energies of charged states, and of those with a shallow or localised carrier.", "The remaining notes are on the crystal's structure and ground state.", "The gap in r²SCAN is typically 20 to 30% too narrow, by our tests.", "With spin–orbit coupling a gap in r²SCAN is usually too narrow, so it needn't be nearer the real one than the gap without."], "caution": "Some of these results are doubtful; see the notes after them.", "structure": {"cell": {"a": 5.314, "b": 10.552, "c": 5.543, "beta": 93.17}, "sites": [["Pb", "2a", 0.0058, 0, 0.019], ["Pb", "2a", 0.0146, 0.7332, 0.4953], ["Pb", "2a", 0.476, 0.2487, 0.0526], ["Ge", "2a", 0.4758, 0.0082, 0.5536], ["O", "2a", 0.1248, 0.6936, 0.8933], ["O", "2a", 0.2, 0.5434, 0.4029], ["O", "2a", 0.3332, 0.0691, 0.8109], ["O", "2a", 0.3296, 0.0904, 0.3058], ["O", "2a", 0.4265, 0.8446, 0.5323]], "relaxed_in": "r²SCAN", "starting_structure": "a measured one from the Crystallography Open Database"}, "values": {"host_band_gap_eV": 3.31, "stable_charges": [1, -1], "transition_levels": [{"charges": "+1/-1", "above_valence_band_eV": 2.52, "below_conduction_band_eV": 0.79}], "formation_energy_with_fermi_level_at_valence_band_top_eV": {"+1": -1.82, "-1": 3.21}, "formation_energy_with_fermi_level_in_mid_gap_eV": -0.17, "growth_for_these_energies": {"favours_the_defect": "most", "chemical_potentials_from_elements_at_0_K_eV": {"As": -0.12, "Ge": -1.15}, "in_equilibrium_with": ["solid PbO from the Materials Project", "solid Pb₈O₅(AsO₄)₂ from the Materials Project", "solid Pb₂As₂O₅ from the Materials Project"]}}, "ground_state": {"method": "r²SCAN", "program": "our DFT code", "energy_above_hull_meV_per_atom": 0, "magnetic_order": "none"}, "notes_on_the_results": {"notes": ["Aligned by the mean electrostatic potential, HSE06's valence-band top lies 0.41 eV below r²SCAN's, and its conduction-band bottom 0.14 eV above r²SCAN's, whose gap is 2.76 eV with the supercell's settings. These values leave out spin–orbit coupling, which narrows the ground state's gap by 0.17 eV. Unless it is said below, a deep level stays put while those edges move, so its depth changes by that edge's shift.", "The formation energies and levels are from single points in our DFT code with r²SCAN, at the same k-point, on the structures that VASP relaxed: the perfect cell's and the defect's at charges of +1, 0 and −1, and also as the trapped electron distorts it. The elements' energies are our DFT code's too, as the chemical potentials are. The structures, the spins, the orbitals that decide which states count and the relaxation that follows a capture are VASP's. So are r²SCAN's own gap and band edges above.", "The level (+1/−1) takes more than one electron at once (negative U), and there the charge 0 lies 0.49 eV higher with its electron self-trapped (and its self-interaction taken out).", "At a charge of +1, it has 4 O at 1.71 Å, where Ge had 4 O at 1.76 Å. At a charge of −1, it has 3 O at 1.78 Å, where Ge had 4 O at 1.76 Å (of which 1 O is now 3.33 Å away), and one O atom has moved 1.6 Å away from the defect's site.", "The following capture's numbers are only for information, and aren't settled, since one of its two states is never stable. At a charge of 0 the defect can capture a hole from the valence-band top, which frees 3.01 eV. The atoms then move, by 4.6 amu^½ Å in mass-weighted distance, and give 1.82 eV to phonons, so the emission peaks at 1.19 eV. Of that relaxation, 0.28 eV is the correction for the cell's size, mostly for the ions' polarisation beyond it. The motion and its forces are only those within the cell. By the forces that set off that motion, the phonons' mean energy is 55 meV, and so the Huang–Rhys factor is 33. That makes the band 0.75 eV wide at half its height in the cold, and 0.84 eV at 300 K. The two states' parabolas cross 0.19 eV up, which is the classical barrier to capture without light. Any error in HSE06's gap passes into these energies. This capture is at the level (+1/0), 3.01 eV above the valence-band top and 0.30 eV below the conduction-band bottom. That isn't among the levels above, since the state at a charge of 0 misses being stable by 0.49 eV where it comes nearest. In that state the electron traps itself. 26% of its orbital is on one As, with 54% in all on three O nearby. The As's 4 bonds to O, of 1.71 Å, lengthen by between 0.05 and 0.16 Å. The As moves 0.23 Å relative to those neighbours.", "With the Fermi level at the valence-band top, the formation energy is 1.19 eV at a charge of 0. By these runs that charge is never stable.", "O₂ is taken as no richer than at 1000 K and 1 bar, and all else is at 0 K. With the Fermi level less than 1.82 eV above the valence-band top, or less than 0.10 eV below the conduction-band bottom, its energy is below zero, so it would form until it had pushed the Fermi level back.", "The remaining notes are on the crystal's structure and ground state.", "Learned potentials relaxed some other structures of this formula and put them higher, and DFT didn't calculate them, so one may still be lower."]}, "run_times": {"this_property": ["Our DFT code, r²SCAN single point (18 atoms, 36 k-points): 20 s on 4 vCPUs (Intel Xeon 6975P-C).", "Our DFT code, HSE06 single point with band energies (18 atoms, 45 k-points, bands at 2 k-points): 2.7 min on 16 vCPUs (AMD EPYC).", "Our DFT code, r²SCAN single point with band energies (18 atoms, 64 k-points, bands at 4 k-points): 16 s on 4 vCPUs (AMD EPYC).", "Our DFT code, r²SCAN DFPT Γ-point phonons, permittivity and Born charges with their ground state (18 atoms, 48 k-points, further k-points of its own for the field's response): 83 s on 16 vCPUs (AMD EPYC).", "pydefect, finite-size charge corrections, 15 runs: 2 to 4 s each on 4 vCPUs (AMD EPYC), summing to 40 s.", "Our DFT code, r²SCAN single point, 5 runs (72 atoms, 1 k-point): from 29 s (charged cell) to 83 s (spin-polarised) on 4 vCPUs (Intel Xeon), summing to 4.1 min.", "Our DFT code, r²SCAN single point with band energies (18 atoms, 64 k-points, bands at 14 k-points): 76 s on 4 vCPUs (Intel Xeon).", "Its runs, timed or not, include those on the perfect crystal, and any on an element, but not those behind its hull of competing phases."]}}